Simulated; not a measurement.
{"formula": "PtS2", "space_group": "P-3m1", "property": "doping limits", "method": {"name": "r²SCAN+rVV10 supercells of the charged native defects, at one k-point, corrected for their size, and set against HSE06's band edges", "program": "VASP 6.6.1, with our DFT code for the band edges and the permittivity, and pydefect 0.10.1 for the correction", "known_error": "Where two crystals' limits differed by 0.75 eV or more, the one with the lower value had reached the higher measured carrier density in 26 of 26 p-type pairs, mostly against three oxides, and 36 of 47 n-type ones, and in wide gaps the limits can be too hopeful by 0.7 eV or more."}, "notes": ["The limits are from vacancies of Pt and S; interstitial Pt and S; the antisites S on Pt and Pt on S. Net charges are in brackets, with any spin. With its electrons paired, each is taken at its usual charges, or, if it has none, at growing charges of both signs, up to one that is too great for it, and beyond 4 only as far as its ions' full charges lead. Unpaired electrons are tried where one of those states has a level for them. A listed state needn't be the defect's stable one anywhere in the gap, and at a high charge may include carriers that the host traps beside it. The supercell has 54 atoms, and its images lie 10.7 Å apart. There, at one mean-value k-point, away from Γ, VASP relaxed 40 defect structures with PBEsol, and then, with r²SCAN+rVV10, each defect's best at each charge that it held. A relaxation stops, often at its first step in the second functional, once it is predicted to gain under 4 meV more in the first or 8 meV in the second, and that gain is counted. One that runs out of steps may have up to 50 meV left. The size correction (after Kumagai and Oba) uses a static permittivity of 9.8 to 19.3 by axis.", "A limit is the Fermi level at which the first of these native defects costs nothing, and says nothing of whether a dopant dissolves or is shallow."], "caution": "The crystal's structure or ground state is in some doubt; see the notes after the results.", "values": {"host_band_gap_eV": 1.22, "p_type_limit_above_valence_band_eV": -1.3, "n_type_limit_below_conduction_band_eV": -0.82, "growth_for_these_limits": "the best for each doping"}, "structure": {"cell": {"a": 3.552, "c": 5.128}, "sites": [["Pt", "1a", 0, 0, 0], ["S", "2d", "1/3", "2/3", 0.2391]], "relaxed_in": "r²SCAN+rVV10", "starting_structure": "a calculated one from the Open Quantum Materials Database"}, "ground_state": {"method": "r²SCAN+rVV10", "program": "our DFT code", "energy_above_hull_meV_per_atom": 0, "magnetic_order": "none"}, "notes_on_the_results": {"notes": ["Aligned by the mean electrostatic potential, HSE06's valence-band top lies 0.21 eV below r²SCAN+rVV10's, and its conduction-band bottom 0.23 eV above r²SCAN+rVV10's, whose gap is 0.78 eV with the supercell's settings. These values leave out spin–orbit coupling, which widens the ground state's gap by 0.05 eV. The chemical potentials are bounded by the crystal's competing phases, calculated in our DFT code with r²SCAN+rVV10 at 0 K. Any lower form of its own formula is ignored.", "p-type limit: −1.30 eV, counted from the valence-band top into the gap, and so inside the band. Only with the Fermi level there would interstitial Pt (2+) and S on Pt (2+) cost nothing. This is in the growth that favours p-type doping most, with chemical potentials, counted from the elements at 0 K, of −0.88 eV for Pt and −0.23 eV for S.", "In that growth, with the Fermi level at the valence-band top, the formation energies, in the order in which the donors would pin it, are 2.60 eV for interstitial Pt (2+), 2.60 eV for S on Pt (2+), 2.10 eV for S on Pt (+, spin 1/2) and 2.41 eV for interstitial Pt (+, spin 1/2). Where a defect costs more at a greater charge, by these energies it never takes that charge with the Fermi level in the gap. Interstitial Pt (2+) has 6 S at 2.41 to 2.58 Å and 2 Pt at 2.86 Å.", "n-type limit: −0.82 eV, counted from the conduction-band bottom into the gap, and so inside the band. Only with the Fermi level there would the Pt vacancy (4−) cost nothing. This is in the growth that favours n-type doping most, with chemical potentials, counted from the elements at 0 K, of −0.74 eV for Pt and −0.30 eV for S, in equilibrium with solid PtS from the Materials Project.", "In that growth, with the Fermi level at the conduction-band bottom, the formation energies, in the order in which the acceptors would pin it, are 3.27 eV for the Pt vacancy (4−), 2.76 eV for the Pt vacancy (3−, spin 1/2), 1.97 eV for the S vacancy (2−), 2.75 eV for the Pt vacancy (2−), 1.40 eV for the S vacancy (−, spin 1/2), 3.28 eV for S on Pt (2−), 5.25 eV for interstitial S (2−) and 3.13 eV for the Pt vacancy (−, spin 1/2). Where a defect costs more at a greater charge, by these energies it never takes that charge with the Fermi level in the gap. Around the Pt vacancy (4−), its 6 nearest S (at first 2.39 Å away) move about 0.1 Å outwards.", "The S vacancy (2+), the S vacancy (+), interstitial Pt (4+), interstitial Pt (3+), S on Pt (4+), S on Pt (3+), Pt on S (2+) and Pt on S (+) are left out, since each doesn't hold that charge here, and takes electrons from the valence band or from distant atoms. Interstitial S (−), S on Pt (4−), S on Pt (−), S on Pt (3−), Pt on S (2−) and Pt on S (−) are left out, since each doesn't hold that charge here, and gives electrons to the conduction band or to distant atoms. Whether a defect holds a charge was tested only in PBEsol or r²SCAN, so a state that is left out might be held with the Fermi level between r²SCAN's band edge and HSE06's. Both limits lie beyond r²SCAN's own band edges, so such a state could pin the Fermi level sooner. A hole or an electron in a wide orbital that is made of a band's own states is taken to move with that band's edge from r²SCAN to HSE06. The formation energies above include that change, which is 0.42 eV for interstitial Pt (2+), 0.42 eV for S on Pt (2+), 0.47 eV for the S vacancy (2−), 0.47 eV for the Pt vacancy (4−), 0.94 eV for interstitial S (2−) and 0.47 eV for S on Pt (2−). Far inside a band, a charge state that wasn't calculated can form first. So may one that the defect doesn't hold at the band's edge. Such a limit can therefore be too hopeful, by up to about 1 eV.", "The remaining notes are on the crystal's structure and ground state.", "The crystal's relaxation began in space group C2/m with 3 atoms in the primitive cell, and ended within 0.03 Å of the higher symmetry of space group P-3m1.", "At its size, the gap in r²SCAN+rVV10 is typically 20 to 40% too narrow, by our tests, and can be under half the real one."]}, "run_times": {"this_property": ["Our DFT code, r²SCAN single point, 2 runs (3 atoms): 4 s (240 k-points) and 8 s (864 k-points) on 4 vCPUs.", "Our DFT code, r²SCAN single point with band energies, 3 runs (3 atoms, 450 k-points): from 4 s (bands at 47 k-points) to 7 s (bands at 232 k-points) on 4 vCPUs, summing to 15 s.", "Our DFT code, HSE06 single point with band energies (3 atoms, 288 k-points, bands at 3 k-points): 12 s on 16 vCPUs (AMD EPYC).", "Our DFT code, HSE06 single point (3 atoms, 288 k-points): 9 s on 16 vCPUs (Intel Xeon).", "Our DFT code, r²SCAN single point with band energies (3 atoms, 384 k-points, bands at 4 k-points): 4 s on 4 vCPUs (Intel Xeon).", "Our DFT code, r²SCAN DFPT Γ-point phonons, permittivity and Born charges with their ground state (3 atoms, 450 k-points, 1,323-point k-mesh for the density and further k-points of its own for the field's response): 48 s on 4 vCPUs (Intel Xeon).", "pydefect, finite-size charge corrections, 53 runs: 2 to 3 s each on 4 vCPUs, summing to 1.9 min.", "Its runs, timed or not, include those on the perfect crystal, and any on an element, but not those behind its hull of competing phases."]}}